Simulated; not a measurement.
{"formula": "Ag2FeGeS4", "space_group": "I-4", "property": "band gap", "method": {"name": "HSE06, without phonons or spin–orbit coupling", "program": "dft", "known_error": "In our tests on 44 magnetic insulators of 3d metals, HSE06 missed the measured gap, mostly an edge of absorption, by 0.7 eV on average, and was usually too wide."}, "notes": ["Whether the gap is direct is judged in the zone of the magnetic cell, which is twice as large as the crystal's primitive cell and folds its bands.", "HSE06 can open a false gap in a magnetic chalcogenide, pnictide or intermetallic compound of V, Cr, Fe, Co or Ni that is really a metal, or make a real gap far too wide: in one of our tests three times the measured one.", "The remaining notes are on the crystal's structure and ground state.", "r²SCAN can choose the wrong magnetic order, or give one to a crystal that really has none."], "values": {"band_gap_eV": 2.17, "gap_type": "indirect, but nearly direct", "least_direct_gap_eV": 2.2}, "structure": {"cell": {"a": 5.688, "c": 10.59}, "sites": [["Ag", "2a", 0, 0, 0], ["Ag", "2c", 0, 0.5, 0.25], ["Fe", "2b", 0, 0, 0.5], ["Ge", "2d", 0, 0.5, 0.75], ["S", "8g", 0.2086, 0.2564, 0.6264]], "relaxed_in": "r²SCAN", "starting_structure": "a calculated one from the Open Quantum Materials Database"}, "ground_state": {"method": "r²SCAN", "program": "dft", "energy_above_hull_meV_per_atom": 0, "band_gap_eV": 0.7, "magnetic_order": "antiferromagnetic"}, "run_times": {"this_property": ["HSE06 single point with band energies (16 atoms, 24 k-points, bands at 6 k-points, spin-polarised): 1.8 min on 16 vCPUs (AMD EPYC)."]}}